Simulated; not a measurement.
{"formula": "Na2Ta4O11", "space_group": "R-3c", "property": "relaxed structure and ground state", "method": {"name": "BEEF-vdW", "program": "VASP 6.6.1", "in_general": "The crystal is relaxed with density functional theory in VASP, a plane-wave PAW code, using BEEF-vdW, a nonlocal van der Waals functional that was trained on molecules, solids and surfaces, with spin. DFT starts from a learned potential's guess (PET-MAD or PET-OMat) where that lies near the starting structure, and from the starting structure too where the guess goes far. A few collinear magnetic orders are tried wherever a moment survives, and the relaxation keeps the starting symmetry unless such an order lowers it. All this is at 0 K, for perfectly ordered crystals, without zero-point energy, spin–orbit coupling or a Hubbard U. VASP gives the energies, forces and stresses, and our own optimiser moves the atoms and the cell, with the stress corrected for the finite cutoff."}, "structure": {"cell": {"a": 6.279, "c": 36.964}, "sites": [["Na", "12c", 0, 0, 0.1656], ["Ta", "6b", 0, 0, 0], ["Ta", "18e", 0.3608, 0, 0.25], ["O", "12c", 0, 0, 0.0937], ["O", "18e", 0.7545, 0, 0.25], ["O", "36f", 0.0306, 0.2769, 0.5307]], "relaxed_in": "BEEF-vdW", "starting_structure": "a measured one from the Crystallography Open Database", "before_relaxation": {"space_group": "R-3c", "cell": {"a": 6.198, "c": 36.56}, "sites": [["Na", "12c", 0, 0, 0.1676], ["Ta", "6b", 0, 0, 0], ["Ta", "18e", 0.3661, 0, 0.25], ["O", "12c", 0, 0, 0.0939], ["O", "18e", 0.75, 0, 0.25], ["O", "36f", 0.0327, 0.2723, 0.5309]]}}, "values": {"volume_Å3_per_atom": 12.37, "density_g_per_cm3": 7.47, "formation_energy_eV_per_atom": -2.743, "band_gap_eV": 3.55, "least_direct_gap_eV": 3.64, "magnetic_order": "none"}, "measured": ["Measured at 293 K: a = 6.198 Å and c = 36.560 Å (Revue de Chimie Minerale 22, 817, 1985; COD 1518102). The relaxed volume is 3.8% larger. In the measured cell, the relaxed fractional coordinates put every atom within 0.08 Å of its measured place."], "notes_on_the_results": {"notes": ["Relaxed Na₂Ta₄O₁₁: space group R-3c, 34 atoms in the primitive cell, 12.37 Å³ per atom, 7.47 g/cm³", "Neighbours: Na has 7 O (3 at 2.48, 1 at 2.66 and 3 at 2.75 Å). Ta1 has 6 O at 2.00 Å [TaO₆ octahedron]. Ta2 has 7 O (6 at 1.98 to 2.05 and 1 at 2.47 Å) [TaO₇ pentagonal bipyramid]. O1 has 3 Ta at 2.05 Å and 1 Na at 2.66 Å. O2 has 3 Ta (2 at 2.00 and 1 at 2.47 Å, the nearest two 156° apart). O3 has 2 Ta at 1.98 and 2.00 Å (135° apart) and 2 Na at 2.48 and 2.75 Å. The shortest Ta–Ta distance is 3.49 Å, Na–Ta 3.63 Å and Na–Na 3.63 Å.", "Formation energy: −2.743 eV per atom, from bcc Na (space group Im-3m), bcc Ta (space group Im-3m) and O₂ molecules.", "Magnetism: no moments survive from a start with parallel spins.", "Band gap (BEEF-vdW): 3.55 eV, indirect, from Γ to the zone-boundary point k = (0, 0.5, 1). The least direct gap is 3.64 eV, at the zone-boundary point k = (0, 0.5, 1). Here k is in the reciprocal axes of the conventional cell."]}, "run_times": {"this_calculation": ["The learned potential PET-MAD, first guess at the structure, which DFT may not use (34 atoms): 15 s on 4 vCPUs (AMD EPYC).", "VASP, BEEF-vdW single point, 2 runs (34 atoms): 3.1 min (16 k-points, spin-polarised, light settings) and 4.9 min (50 k-points) on 32 vCPUs (AMD EPYC).", "The learned potential PET-OMat, finite-difference Hessian to precondition DFT's relaxation (34 atoms): 12 s on 4 vCPUs (Intel Xeon).", "VASP, BEEF-vdW relaxation (34 atoms, 16 k-points, 3 steps): 4.2 min on 32 vCPUs (Intel Xeon).", "VASP, BEEF-vdW single point with band energies (34 atoms, 32 k-points, bands at 72 k-points): 16 min on 32 vCPUs (AMD EPYC).", "Together these used 15 vCPU-hours."]}}